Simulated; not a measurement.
{"formula": "Y2PdCu", "space_group": "P4/mmm", "property": "plasma frequency and Fermi velocity", "method": {"name": "r²SCAN", "program": "The DFT code and BoltzTraP2 26.3.1", "known_error": "In our tests on 28 metals, its plasma frequencies missed the measured ones by 13% in the median and were mostly too high, most of all in the magnets Fe and FeSn, at 1.7 and 2.6 times the measured."}, "notes": ["BoltzTraP2 interpolated the bands from 224 irreducible k-points. The sums over the Fermi surface are at 300 K, without spin–orbit coupling. The plasma frequency is Drude's, unscreened. All electrons are taken to have one mean free path λ, which isn't calculated. Correlations that make electrons heavier are left out."], "caution": "The crystal's structure or ground state is in some doubt; see the notes after the results.", "structure": {"cell": {"a": 3.49, "c": 6.93}, "sites": [["Y", "2g", 0, 0, 0.2521], ["Pd", "1c", 0.5, 0.5, 0], ["Cu", "1d", 0.5, 0.5, 0.5]], "relaxed_in": "r²SCAN", "starting_structure": "a calculated one from the Alexandria database"}, "values": {"plasma_frequency_eV": 5.5, "rms_fermi_velocity_1e5_m_per_s": 5.93, "resistivity_times_mean_free_path_1e-16_ohm_m2": 10.0, "lowest_plasma_frequency_eV": 5.32, "highest_plasma_frequency_eV": 5.58, "resistivity_times_mean_free_path_along_best_axis_1e-16_ohm_m2": 9.53, "resistivity_times_mean_free_path_along_worst_axis_1e-16_ohm_m2": 11.1}, "ground_state": {"method": "r²SCAN", "program": "dft", "energy_above_hull_meV_per_atom": 41, "magnetic_order": "none"}, "notes_on_the_results": {"notes": ["The plasma frequency is 5.58 eV in the ab plane and 5.32 along c, with a root mean square of 5.50. On their own k-mesh, these sums have 0.69 states per eV and atom at the Fermi level.", "The resistivity times λ is 9.53 × 10⁻¹⁶ Ω m² in the ab plane and 11.1 along c, with a harmonic mean of 10.0.", "The remaining notes are on the crystal's structure and ground state.", "The crystal lies 41 meV per atom above another structure of this formula, one from OQMD in space group P2_1/m."]}, "run_times": {"this_property": ["r²SCAN single point with band energies, 3 runs (4 atoms, 512 k-points): from 20 s (bands at 224 k-points) to 24 s (bands at 320 k-points) on 4 vCPUs (Intel Xeon), summing to 65 s.", "BoltzTraP2, band interpolation and Boltzmann transport, 2 runs (4 atoms, 4 bands): 8 s (105 irreducible k-points) and 10 s (224 irreducible k-points) on 4 vCPUs (Intel Xeon).", "Together these used 5.5 vCPU-minutes."]}}